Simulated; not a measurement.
{"formula": "PuO3", "space_group": "Pm-3m", "property": "electric field gradients and quadrupole couplings", "method": {"name": "r²SCAN+U (U = 1 eV on Pu)", "program": "dft", "known_error": "In our tests on 74 crystals, none a known magnet or with a U, 83 quadrupole couplings lay typically 10% from the measured ones, but small ones can be far off, and in four salts with nearly degenerate d orbitals Fe's Mössbauer splittings were mostly 1.6 to 3 times too large."}, "notes": ["The gradients are for atoms at rest. Vzz is the tensor's principal value of largest size. A coupling is the size of eQVzz/h, for the isotope's tabulated quadrupole moment Q (Stone, IAEA, INDC(NDS)-0833, 2021).", "Spin–orbit coupling is left out, which can move the gradients at and beside Pu. In our tests it moved some heavy elements' by next to nothing, and Bi's in Bi₂Se₃ by over half.", "The gradients are those of the magnetic state, whose order, uneven filling of the orbitals or slight distortion can give a site a gradient or an asymmetry that the structure's symmetry forbids. Where it makes a site's atoms differ, the largest is given. An NQR line leaves out the hyperfine field of that order, which would split it.", "The remaining notes are on the crystal's structure and ground state.", "With spin–orbit coupling a gap in r²SCAN+U is usually too narrow, so it needn't be nearer the real one than the gap without.", "r²SCAN+U can choose the wrong magnetic order, or give one to a crystal that really has none."], "caution": "The crystal's structure or ground state is in some doubt; see the notes after the results.", "structure": {"cell": {"a": 4.091}, "sites": [["Pu", "1a", 0, 0, 0], ["O", "3d", 0.5, 0, 0]], "relaxed_in": "r²SCAN+U (U = 1 eV on Pu)", "starting_structure": "a guess, made by putting other elements into another crystal's structure, and relaxing or resizing it with learned potentials"}, "values": {"sites": {"Pu": {"Vzz_1e21_V_per_m2": null}, "O": {"Vzz_1e21_V_per_m2": 7.47, "asymmetry": 0.42, "Vzz_axis": "along ⟨100⟩ (towards a neighbouring Pu)", "isotope": "17O", "quadrupole_coupling_size_MHz": 4.63, "highest_NQR_line_MHz": 1.34}}}, "ground_state": {"method": "r²SCAN+U", "program": "dft", "energy_above_hull_meV_per_atom": 343, "magnetic_order": "antiferromagnetic"}, "notes_on_the_results": {"notes": ["In 10²¹ V/m², Vzz comes out as +8.37 (asymmetry 0.00) at Pu. That isn't given as a value, since the f shell may be partly filled, and this calculation can't be relied on for which of its orbitals are filled.", "By Löwdin's projections, O's p orbital along the axis of Vzz holds 1.40 electrons, and the two across it 1.60 each on average. These counts move charge from anions to cations, so they compare only between sites with like neighbours, and to about 0.03 electron. In our tests an imbalance of under 0.2 electron followed the gradient poorly.", "The remaining notes are on the crystal's structure and ground state.", "The ground state's moments on plutonium are the spins alone, without the orbital moments that spin–orbit coupling brings. The real moments on plutonium, and their order, may be quite different, or they may vanish.", "An order of the f orbitals strains the crystal by up to 1.5%, which is averaged out in the structure that is given.", "The electrons with a U may settle in several states, and this is the lowest that a search found in this cell. An order of f orbitals can distort a crystal far more here than it really does."]}, "run_times": {"this_property": ["r²SCAN+U single point with electric field gradients (8 atoms, 1,536 k-points, spin-polarised): 2.2 min on 16 vCPUs (Intel Xeon).", "r²SCAN+U single point (8 atoms, 1,536 k-points, spin-polarised): 1.9 min on 16 vCPUs (Intel Xeon).", "Together these used 67 vCPU-minutes."]}}